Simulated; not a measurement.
{"formula": "VMoPd3", "space_group": "C2/m", "property": "Bader charges", "method": {"name": "r²SCAN, with Bader's analysis of the density", "program": "our DFT code", "known_error": "In our tests on over 100 crystals, our DFT code's and VASP's mean charges of an element differed by 0.01 e in the median, and by about 0.3 e at most, in perchlorates, where our DFT code's match a calculation with all the electrons."}, "notes": ["Sites are numbered by element in the order of the structure's list, and are given only where an element's atoms differ by 0.05 e or more.", "A Bader charge is not an oxidation state: in a salt it's usually smaller, and in an alloy it also counts how the atoms share the space.", "Our own script averages the atoms' charges, and gives any maximum of the density on a bond between two like atoms of a non-metal or metalloid to those atoms.", "Electrons between the atoms, as in an electride, count as an atom's unless the density has a maximum there.", "The remaining notes are on the crystal's structure and ground state.", "r²SCAN can give a metal moments that are too large, or that the real one lacks, and can choose the wrong order."], "structure": {"cell": {"a": 14.177, "b": 3.835, "c": 5.563, "beta": 102.27}, "sites": [["V", "4i", 0.1019, 0, 0.0475], ["Mo", "4i", 0.2976, 0, 0.6324], ["Pd", "4i", 0.1022, 0, 0.5519], ["Pd", "4i", 0.2994, 0, 0.1431], ["Pd", "4i", 0.4969, 0, 0.7584]], "relaxed_in": "r²SCAN", "starting_structure": "a calculated one from the Alexandria database"}, "values": {"mean_charges_e": {"V": 1.12, "Mo": 0.58, "Pd": -0.57}, "charges_of_unlike_sites_e": {"Pd1": -0.48, "Pd2": -0.65, "Pd3": -0.57}, "mean_basin_volumes_Å3": {"V": 10.5, "Mo": 14.3, "Pd": 16.4}}, "ground_state": {"method": "r²SCAN", "program": "our DFT code", "energy_above_hull_meV_per_atom": 100, "magnetic_order": "antiferromagnetic"}, "run_times": {"this_property": ["Our DFT code, r²SCAN single point with Bader charges (20 atoms, 315 k-points, spin-polarised): 4.0 min on 16 vCPUs (AMD EPYC)."]}}